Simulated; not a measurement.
{"formula": "Na6FeBr2Cl6", "space_group": "Fm-3m", "property": "band gap", "method": {"name": "HSE06, without phonons or spin–orbit coupling", "program": "dft", "known_error": "In our tests on 44 magnetic insulators of 3d metals, HSE06 missed the measured gap, mostly an edge of absorption, by 0.7 eV on average, and was usually too wide."}, "notes": ["Whether the gap is direct is judged in the zone of the magnetic cell, which is twice as large as the crystal's primitive cell and folds its bands.", "Excitations within a partly filled d shell can absorb light far below this gap.", "The remaining notes are on the crystal's structure and ground state.", "r²SCAN+U+rVV10 can choose the wrong magnetic order, or give one to a crystal that really has none."], "caution": "The crystal's structure or ground state is in some doubt; see the notes after the results.", "values": {"band_gap_eV": 3.96, "gap_type": "direct", "least_direct_gap_eV": 3.96, "sizes_of_the_largest_moments_within_atomic_spheres_μB": {"Fe": 3.65}}, "structure": {"cell": {"a": 11.272}, "sites": [["Na", "24d", 0, 0.25, 0.25], ["Fe", "4a", 0, 0, 0], ["Br", "8c", 0.25, 0.25, 0.25], ["Cl", "24e", 0.2245, 0, 0]], "relaxed_in": "r²SCAN+U+rVV10 (U = 2.5 eV on Fe)", "starting_structure": "a calculated one, made by putting other elements into a structure from the Materials Project or the Crystallography Open Database and relaxing it with the learned potential PET-OMat"}, "ground_state": {"method": "r²SCAN+U+rVV10", "program": "dft", "energy_above_hull_meV_per_atom": 18, "band_gap_eV": 3.3, "magnetic_order": "antiferromagnetic", "kind_of_order_is_decided_in_this_method": false}, "notes_on_the_results": {"notes": ["The remaining notes are on the crystal's structure and ground state.", "The magnetic order is undecided, since the lowest states are too close to rank with confidence. The spins lie 8.0 Å or more apart and hardly couple, so they would be paramagnetic at all but the lowest temperatures.", "The gap depends on the order: in r²SCAN+U+rVV10 and on the same k-points, another state, with a net moment of 4.0 μB per formula unit, has a gap that is 0.07 eV narrower."]}, "run_times": {"this_property": ["HSE06 single point with band energies (30 atoms, 8 k-points, bands at 3 k-points, spin-polarised): 82 s on 32 vCPUs (Intel Xeon)."]}}